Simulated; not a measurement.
{"formula": "LaAgAl", "space_group": "P-62m", "property": "orbital make-up of the electronic states", "method": {"name": "r²SCAN, with Löwdin's projections of the states", "program": "our DFT code", "known_error": "In our tests on 61 crystals, our DFT code and VASP agreed within 0.05 eV on a centre and 1 point on a share nine times in ten, but another choice of orbitals often changes a share by 10 to 60% of itself, and typically moves a centre by 0.1 eV, or by 0.3 for an early metal's d and 0.7 for a metal's p."}, "notes": ["Our DFT code projects the states on free atoms' orbitals, made orthogonal by Löwdin's method, and our own script averages over energy, so counts and shares are approximate.", "A shell's centre is the mean energy of the middle 80% of its filled states, over all its element's atoms, and its marks are the means around their 10% and 90% points. Its count includes its share of the bonds, so a formally empty shell has one too.", "Energies are from the Fermi level, and states are counted down to −12 eV, or −17 for La 5d and Al 3p. A shell may have gaps between its marks, so its centre is a mean and needn't be a level. Weight in a distant band can pull a mark far out, and the centre too.", "Densities of states are of both spins, and are converged to about 5%, except beside narrow peaks and in dips. Those at the Fermi level are averaged over about 0.1 eV, so beside a steep edge they take in its tail.", "The rest of the states lies in shells that aren't named, such as most elements' outer s, or in no orbital, as between the atoms. Most metals' empty p shells aren't projected on, so their neighbours' counts and shares take in part of that weight.", "The d shell of La is wide enough to take in part of the neighbours' states, so its weight in the filled states and at the Fermi level can be too high.", "The f shell of La is empty in the free atom, so its count is mixed in from other states, and its weight in the filled states and at the Fermi level depends much on the projection."], "caution": "The crystal's structure or ground state is in some doubt; see the notes after the results.", "structure": {"cell": {"a": 7.507, "c": 4.389}, "sites": [["La", "3f", 0.4212, 0, 0], ["Ag", "1a", 0, 0, 0], ["Ag", "2d", "1/3", "2/3", 0.5], ["Al", "3g", 0.7752, 0, 0.5]], "relaxed_in": "r²SCAN", "starting_structure": "a calculated one from the Alexandria database"}, "values": {"filled_shells": {"La 5d": {"electrons_per_atom": 2.3, "centre_eV": -2.05, "lower_mark_eV": -5.5, "upper_mark_eV": -0.3}, "La 4f": {"electrons_per_atom": 0.2, "centre_eV": -1.63, "lower_mark_eV": -5.5, "upper_mark_eV": -0.2}, "Ag 4d": {"electrons_per_atom": 9.7, "centre_eV": -5.55, "lower_mark_eV": -6.0, "upper_mark_eV": -5.1}, "Al 3p": {"electrons_per_atom": 2.3, "centre_eV": -2.22, "lower_mark_eV": -5.7, "upper_mark_eV": -0.5}}, "states_at_the_fermi_level_per_eV_per_atom": 0.65, "mean_states_per_eV_per_atom_in_ranges_from_the_fermi_level": {"−1.5 to 0 eV": 0.62, "−0.3 to 0 eV": 0.52, "0 to 0.3 eV": 0.73, "0 to 1.5 eV": 0.68}, "shares_at_the_fermi_level_percent": {"La 5d": 57, "Al 3p": 22, "La 4f": 4, "Ag 4d": 3, "the rest": 14}, "states_at_the_fermi_level_per_eV_per_atom_of_its_element": {"La 5d": 1.11, "La 4f": 0.083, "Ag 4d": 0.056, "Al 3p": 0.44}}, "ground_state": {"method": "r²SCAN", "program": "our DFT code", "energy_above_hull_meV_per_atom": 44, "magnetic_order": "none"}, "notes_on_the_results": {"notes": ["Within 1.5 eV of the Fermi level the density of states, per eV and atom and averaged over about 0.1 eV, is highest (1.29) at the upper end of that range. Within 1.5 eV of the Fermi level it is lowest (0.45) at +0.55 eV.", "The remaining notes are on the crystal's structure and ground state.", "The crystal lies 44 meV per atom above another structure of this formula, one built by analogy with a form of LaAuAl, in space group Imm2."]}, "run_times": {"this_property": ["Our DFT code, r²SCAN single point with density of states (9 atoms, 288 k-points, 1,500-point k-mesh for the density of states): 45 s on 16 vCPUs (Intel Xeon)."]}}